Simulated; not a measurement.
{"formula": "Ba2InO3Cl", "space_group": "P4/nmm", "property": "lattice thermal conductivity", "of": {"temperature_K": 300}, "method": {"name": "the phonons' Boltzmann equation with three-phonon, four-phonon and isotope scattering, and wave-like tunnelling between branches, on forces from r²SCAN", "program": "The DFT code, phono3py 4.13 and FourPhonon 1.3, with our own scripts for the force constants", "known_error": "In our test of r²SCAN near 300 K on 7 crystals with such strongly damped phonons, it was typically a factor of 1.4 from the measured value, and mostly too low."}, "notes": ["The crystal is taken as perfectly ordered, and any mixing of its elements on one kind of site, as in a solid solution, would usually lower the conductivity, and greatly if their masses differ widely.", "The conductivity is a mean over directions, for the perfect lattice as it is at 0 K, whether or not that survives to this temperature.", "The force constants were fitted to the forces in 72 randomly displaced supercells, with Born charges found by perturbation theory with r²SCAN.", "The strongest bonds set the cubic forces' share, which says little of a loosely held atom.", "The carriers' medians are weighted by the heat that each mode carries, and that of the free path needn't be the product of the other two. These medians follow whichever modes still carry the heat, so more scattering can raise them.", "The carriers' speed along a direction is only its part that way, and the figures that name no direction are of the mean.", "Branches are counted from the lowest at each wavevector.", "The phonons' mesh has 507 wavevectors, and a listed mode's share of the heat is that of all its equivalent wavevectors together. The modes nearest Γ also stand for the longer waves that the mesh misses, so their shares, and those of the lowest frequencies, depend on the mesh. The four-phonon rates are sampled at random, so the lifetime and share of a mode that is scattered mostly that way can be far off.", "Tunnelling between branches is in the conductivity, and is left out of the shares of the heat and of the medians.", "An element's sites are numbered in the order in which the structure lists them.", "Wavevectors q are in the reciprocal axes of the conventional cell.", "The remaining notes are on the crystal's structure and ground state.", "The gap in r²SCAN is typically 20 to 30% too narrow, by our tests."], "caution": "Some of these results are doubtful; see the notes after them.", "structure": {"origin_choice": 2, "cell": {"a": 4.238, "c": 15.067}, "sites": [["Ba", "2c", 0.25, 0.25, 0.0946], ["Ba", "2c", 0.25, 0.25, 0.3511], ["In", "2c", 0.25, 0.25, 0.7868], ["O", "2c", 0.25, 0.25, 0.9255], ["O", "4f", 0.75, 0.25, 0.237], ["Cl", "2c", 0.25, 0.25, 0.5751]], "relaxed_in": "r²SCAN", "starting_structure": "a calculated one from the Materials Project"}, "values": {"conductivity_W_per_m_K": 2.1, "conductivity_by_axis_W_per_m_K": {"a": 2.7, "b": 2.7, "c": 0.93}, "isotopically_pure_conductivity_W_per_m_K": 2.1, "conductivity_in_100_nm_grains_W_per_m_K": 1.7, "conductivity_by_axis_within_one_100_nm_grain_W_per_m_K": {"a": 2.2, "b": 2.2, "c": 0.72}, "frequency_below_which_heat_is_carried_in_100_nm_grains_cm-1": {"50%": 58, "90%": 326}, "percent_of_heat_by_the_lowest_three_branches_in_100_nm_grains": 45, "lattice_thermal_diffusivity_mm2_per_s": 1.1, "isochoric_heat_capacity_MJ_per_m3_K": 1.91, "heat_carriers": {"median_free_path_nm": 18, "median_speed_km_per_s": 2.1, "median_lifetime_ps": 8.7, "percent_of_heat_capacity_that_carries_half_the_heat": 1.3}, "heat_carriers_along_the_best_direction": {"median_speed_km_per_s": 1.9, "median_lifetime_ps": 7.6, "percent_of_heat_capacity_that_carries_half_the_heat": 0.86}, "heat_carriers_along_the_worst_direction": {"median_speed_km_per_s": 1.3, "median_lifetime_ps": 14, "percent_of_heat_capacity_that_carries_half_the_heat": 0.19}, "frequency_below_which_heat_is_carried_cm-1": {"50%": 48, "90%": 280}, "percent_of_heat_by_frequency_cm-1": {"0 to 50": 51, "50 to 100": 24, "100 to 150": 5, "150 to 200": 4, "200 to 250": 4, "250 to 300": 2, "300 to 350": 2, "350 to 400": 2, "400 to 450": 2, "over 450": 4}, "percent_of_heat_by_branch": {"1": 24, "2": 18, "3": 12, "4": 5, "5": 8, "6": 1, "7 to 42": 33}, "modes_that_carry_the_most_heat": [{"branch": 3, "at": "q = (1/13, 0, 0)", "equivalent_wavevectors": 4, "frequency_cm-1": 28, "speed_km_per_s": 4.5, "lifetime_ps": 25, "percent_of_heat": 5.3}, {"branch": 1, "at": "q = (1/13, 0, 0)", "equivalent_wavevectors": 4, "frequency_cm-1": 14, "speed_km_per_s": 2.4, "lifetime_ps": 64, "percent_of_heat": 3.9}, {"branch": 2, "at": "q = (1/13, 0, 1/3)", "equivalent_wavevectors": 8, "frequency_cm-1": 25, "speed_km_per_s": 2.5, "lifetime_ps": 22, "percent_of_heat": 3.1}, {"branch": 5, "at": "q = (1/13, 0, 1/3)", "equivalent_wavevectors": 8, "frequency_cm-1": 45, "speed_km_per_s": 2.9, "lifetime_ps": 14, "percent_of_heat": 2.6}, {"branch": 2, "at": "q = (1/13, 0, 0)", "equivalent_wavevectors": 4, "frequency_cm-1": 19, "speed_km_per_s": 3.1, "lifetime_ps": 25, "percent_of_heat": 2.5}, {"branch": 5, "at": "q = (1/13, 1/13, 1/3)", "equivalent_wavevectors": 8, "frequency_cm-1": 54, "speed_km_per_s": 3.5, "lifetime_ps": 9.3, "percent_of_heat": 2.2}, {"branch": 1, "at": "q = (1/13, 1/13, 0)", "equivalent_wavevectors": 4, "frequency_cm-1": 19, "speed_km_per_s": 2.1, "lifetime_ps": 51, "percent_of_heat": 2.1}, {"branch": 1, "at": "q = (1/13, 1/13, 1/3)", "equivalent_wavevectors": 8, "frequency_cm-1": 25, "speed_km_per_s": 2.0, "lifetime_ps": 26, "percent_of_heat": 1.9}], "heat_capacity_weighted_anharmonic_linewidth_percent_of_frequency": 5.4, "that_linewidth_without_four_phonon_scattering_percent": 2.9, "cubic_forces_at_classical_thermal_displacements_percent_of_harmonic": 18, "four_phonon_percent_of_heat_carrying_phonons_scattering": 16, "tunnelling_percent_of_conductivity": 13}, "ground_state": {"method": "r²SCAN", "program": "dft", "energy_above_hull_meV_per_atom": 0, "magnetic_order": "none"}, "notes_on_the_results": {"notes": ["The conductivity would be 24% higher without four-phonon scattering, and unchanged in the relaxation-time approximation.", "Our own correction for the longest sound waves, which phono3py's mesh samples poorly, gives 10% of the conductivity.", "The grains' walls are taken to scatter every phonon. The conductivity in grains includes 0.27 W/(m K) of tunnelling, which was calculated again with the walls' scattering added to the modes' widths. The values by axis within one grain include tunnelling.", "Tunnelling isn't calculated again for the mean values without four-phonon scattering and with one isotope of each element, but is held at 0.27 W/(m K).", "By the fitted force constants, the lowest optical mode at Γ is 40 cm⁻¹, moving the atoms mostly perpendicular to c, with 59% of its kinetic energy on Ba (39% on Ba2 and 20% on Ba1) and 26% on In; and the lowest mode of the waves that double the cell, at Z, is 20 cm⁻¹, moving the atoms mostly perpendicular to c, with 61% of its kinetic energy on Ba (38% on Ba1 and 23% on Ba2), 26% on In and 10% on O. Under 40 cm⁻¹ the fit can be off by tens of cm⁻¹, and can hide a weak instability. A mode can be low because its atoms are heavy, so these shares needn't show which atom is held most loosely.", "At 300 K its phonons are strongly damped. Heat then also shifts their frequencies, which is left out, and can change the value by a third or more.", "A separate calculation of its harmonic spectrum, by frozen waves, found no imaginary mode at its own wavevectors."]}, "run_times": {"this_property": ["Drawing of randomly displaced supercells: 2 s on 4 vCPUs (AMD EPYC).", "r²SCAN single point, 42 runs: from 8 s (70 atoms, 3 k-points) to 19 s (70 atoms, 2×2×2 k-mesh) on 16 vCPUs (AMD EPYC), summing to 8.4 min.", "r²SCAN single point, 34 runs: from 11 s (42 atoms, 3 k-points) to 35 s (56 atoms, 4 k-points) on 4 vCPUs (AMD EPYC), summing to 11 min.", "r²SCAN DFPT permittivity and Born charges with their ground state (14 atoms, 32 k-points, further k-points of its own for the field's response): 14 s on 16 vCPUs (AMD EPYC).", "phono3py and FourPhonon, phonon Boltzmann transport with three-phonon scattering and randomly sampled four-phonon processes, after a fit of force constants to given forces (14 atoms, 507 three-phonon q-points): 2.9 min on 16 vCPUs (AMD EPYC).", "Together these used 3.8 vCPU-hours."]}}